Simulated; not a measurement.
{"material": "amorphous In₇₃Si₂₇ oxide", "nominal_atomic_percent": {"In": 27.7, "O": 62.05, "Si": 10.25}, "how_its_cells_were_made": "The learned potential PET-MAD-S 1.6 cooled 6 melts of about 101 atoms (starting temperature 3400 to 4100 K) at 76 to 91 K/ps, with its pressure corrected to DFT's, to 45% of their starting temperature, and then to 300 K in a few ps. VASP, in r²SCAN+rVV10 without spin, then relaxed each glass's atoms and volume at 0 K. Springs kept the hot anions from pairing. So fast a quench leaves more disorder than a real glass has, and the composition may really crystallise or unmix.", "cell": "Number 3 of 6. One cell's values scatter about the glass's.", "atoms_in_the_cell": {"In": 28, "O": 64, "Si": 11}, "structure": {"method": "A learned potential's quench, last relaxed in r²SCAN+rVV10 by our DFT code.", "cubic_cell_side_angstrom": 10.972, "positions_angstrom": {"In": [[1.86, 10.68, 10.23], [5.19, 10.15, 10.2], [7.16, 3.9, 3.05], [4.1, 3.32, 5.64], [6.11, 6.63, 0.12], [9.99, 6.09, 5.73], [9.66, 9.36, 10.15], [8.33, 1.5, 10.0], [1.23, 7.18, 10.39], [6.04, 9.85, 4.92], [6.57, 5.21, 6.03], [1.5, 0.69, 6.61], [0.1, 8.07, 2.55], [7.41, 9.31, 1.91], [9.73, 2.94, 6.4], [8.72, 5.35, 8.62], [5.35, 3.39, 0.09], [5.91, 2.11, 8.1], [10.02, 10.3, 4.79], [2.72, 9.36, 4.71], [3.7, 8.92, 7.62], [9.52, 5.89, 0.96], [0.41, 3.48, 9.72], [1.0, 4.6, 3.61], [4.27, 5.34, 2.64], [3.71, 5.37, 8.4], [8.28, 10.48, 7.54], [0.44, 8.24, 7.4]], "O": [[2.57, 3.06, 4.14], [6.9, 9.03, 6.72], [1.87, 7.6, 1.41], [4.24, 2.31, 9.4], [6.97, 3.0, 9.75], [4.93, 0.7, 0.71], [3.62, 7.57, 5.78], [2.65, 5.9, 3.9], [9.92, 2.52, 0.06], [9.82, 3.46, 8.45], [9.96, 1.42, 2.42], [2.2, 1.34, 2.16], [0.2, 10.6, 0.7], [7.83, 0.07, 5.17], [1.81, 2.18, 10.77], [8.01, 1.75, 7.06], [8.02, 5.86, 10.47], [3.64, 9.11, 2.91], [2.54, 7.13, 8.66], [4.47, 1.45, 3.35], [3.54, 10.55, 8.94], [0.69, 3.4, 1.84], [10.77, 6.04, 2.72], [9.46, 9.86, 2.73], [6.79, 8.29, 3.8], [3.37, 3.73, 1.41], [1.48, 1.3, 8.64], [1.85, 9.61, 6.74], [0.67, 9.02, 9.4], [8.16, 7.19, 2.08], [5.32, 4.46, 4.34], [6.36, 8.72, 0.29], [6.44, 2.34, 1.83], [2.32, 0.5, 4.67], [2.24, 3.85, 8.74], [8.55, 10.85, 0.63], [7.6, 5.71, 4.23], [5.38, 8.3, 8.78], [9.57, 0.17, 9.06], [6.94, 6.51, 7.66], [3.15, 2.05, 7.0], [4.38, 7.06, 1.44], [10.28, 7.88, 0.52], [10.84, 4.26, 5.24], [9.08, 3.99, 2.09], [7.94, 2.74, 4.62], [3.34, 9.32, 0.24], [4.88, 5.25, 10.08], [10.66, 1.17, 5.74], [10.18, 6.61, 7.77], [1.07, 6.9, 5.72], [4.34, 10.07, 5.9], [6.34, 10.8, 2.89], [9.3, 7.66, 4.51], [8.5, 4.71, 6.58], [9.9, 9.5, 6.66], [5.31, 4.08, 7.29], [5.74, 1.71, 5.9], [6.65, 0.29, 8.96], [6.04, 4.95, 1.56], [0.16, 5.38, 10.57], [8.1, 8.6, 8.93], [3.02, 5.08, 6.38], [0.74, 9.33, 4.0]], "Si": [[7.32, 1.59, 5.55], [2.14, 2.68, 1.27], [2.82, 2.32, 8.6], [10.08, 2.83, 1.63], [2.87, 1.54, 3.61], [3.34, 8.34, 1.54], [7.98, 7.19, 3.7], [9.9, 0.01, 1.6], [5.52, 1.02, 2.16], [6.84, 8.09, 8.04], [2.59, 6.36, 5.5]]}}, "density": {"method": "The volume that VASP's r²SCAN+rVV10 gave after the learned potential's quench.", "known_error": "It was 4% from the measured density (root mean square) in 45 oxide glasses and dense films.", "g_per_cm3": 5.72}, "thermal_conductivity": {"method": "Calculated by the harmonic theory of Allen and Feldman, in r²SCAN+rVV10 without spin, by our plane-wave PAW DFT code. That relaxed the cell's atoms again at its volume, to 0.003 eV/Å, and found its force constants by perturbation theory, at 500 eV and Γ. They were interpolated to 4×4×4 wavevectors, with the long-ranged forces of the Born charges. A mode's diffusivity sums its couplings to the others by the heat flux, and we gave that sum's delta function a Gaussian's standard deviation of 1.1 meV, which is four spacings of the lower half of the modes. The modes have Bose–Einstein statistics, and the structure is frozen at every temperature. Anharmonicity, the long free paths of sound waves, any electrons' heat and a film's interfaces are left out.", "known_error": "It usually reads low, and it failed its check on films. For about 55 bulk oxide glasses at room temperature, it gave a median 0.8 of the measured value, and 0.65 to 1.1 for eight in ten. About a quarter of those were measured as diffusivities, which we multiplied by our own heat capacities. For 19 oxide and nitride films the median was 0.8 too, but that range was 0.5 to 1.6, and it predicted the changes between one laboratory's films no better than assuming none. In–Zn and In–Ga–Zn oxides read 0.45 to 0.75, and no oxide of Hf or Zr could be checked. Other temperatures are nearly unchecked, and the cold values can be much lower still, as Si₃N₄'s was at 100 K.", "at_300_k_w_per_m_k": 0.682, "along_x_y_and_z_at_300_k_w_per_m_k": [0.631, 0.659, 0.756], "by_temperature_w_per_m_k": {"100 K": 0.405, "150 K": 0.52, "200 K": 0.595, "250 K": 0.646, "300 K": 0.682, "400 K": 0.728, "500 K": 0.753, "600 K": 0.769}}, "dielectric_response": {"method": "Perturbation theory in r²SCAN+rVV10 by our DFT code, on a shifted 2×2×2 mesh, with the ions' part from the harmonic modes at Γ. One soft mode can dominate that part in a cell.", "known_error": "These weren't themselves checked against measurements. In 356 oxide cells both constants were a median 2% above those of a method in VASP, whose static constant erred by about 25% against measured oxides. That one was 1.6 to 1.8 times too high for five of nine films with much La or Zr, and only 0.4 to 0.6 of the four highest measured constants, those of Nb₂O₅, SrTa₂O₆, LaLuO₃ and a bismuth borate.", "electronic_dielectric_constant": 3.75, "static_dielectric_constant": 11.6, "mean_born_charges_e": {"In": 3.27, "O": -1.99, "Si": 3.23}}, "run_times": ["r²SCAN+rVV10 relaxation, perturbation theory with a field and Allen–Feldman sums in our DFT code (103 atoms): 621 s on 16 vCPUs (AMD EPYC)."]}